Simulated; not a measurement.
{"formula": "MgGa4O7", "space_group": "C2/c", "property": "Seebeck coefficient against doping and temperature", "of": {"carriers": "holes"}, "method": {"name": "Boltzmann equation at a constant relaxation time, on r²SCAN's bands with spin–orbit coupling", "program": "The DFT code and BoltzTraP2 26.3.1", "known_error": "In our only tests with gaps over 1 eV in r²SCAN, on three oxides and TiCoSb, whose gaps reach 2.2 eV, it fell short of all 14 measured coefficients, typically by a third."}, "notes": ["BoltzTraP2 interpolated the bands from 108 k-points that symmetry leaves distinct, and misses further points near the edges by about 2 meV.", "Each mass is that of one parabolic band with as many holes and the same conductivity or Seebeck coefficient.", "The values without an axis are for grains of all orientations side by side. In so low a symmetry the axes are the conductivity's principal ones, which are found anew at each doping and temperature.", "While one sign of carrier conducts, the coefficient depends on how the relaxation time changes with energy, and not on its length. The second set of values has scattering in proportion to the density of states, which in doped crystals missed measurements by more, nearly always falling short, and sometimes had the wrong sign.", "Doping only moves the Fermi level in the static crystal's bands, which is crude at 10²¹ per cm³. Phonon drag and polarons are left out, and whether the crystal can be so doped or so heated isn't calculated.", "The remaining notes are on the crystal's structure and ground state.", "The gap in r²SCAN is typically 20 to 30% too narrow, by our tests."], "caution": "Some of these results are doubtful; see the notes after them.", "structure": {"cell": {"a": 12.581, "b": 8.856, "c": 5.471, "beta": 104.97}, "sites": [["Mg", "4e", 0, 0.2194, 0.25], ["Ga", "8f", 0.1212, 0.4359, 0.7133], ["Ga", "8f", 0.1465, 0.0836, 0.8319], ["O", "4e", 0, 0.4541, 0.25], ["O", "8f", 0.1014, 0.2414, 0.6141], ["O", "8f", 0.1053, 0.0849, 0.1302], ["O", "8f", 0.1994, 0.4364, 0.0553]], "relaxed_in": "r²SCAN", "starting_structure": "a guess, made by putting other elements into another crystal's structure, and relaxing or resizing it with learned potentials"}, "values": {"net_doping_per_cm3": [1e+18, 1e+19, 1e+20, 1e+21], "seebeck_coefficient_microvolt_per_K": {"300 K": [659, 462, 272, 123], "600 K": [783, 585, 388, 199], "900 K": [838, 640, 442, 248]}, "seebeck_coefficient_with_scattering_by_density_of_states_microvolt_per_K": {"300 K": [563, 366, 174, 10], "600 K": [698, 500, 303, 116], "900 K": [770, 571, 374, 184]}, "seebeck_coefficient_by_axis_microvolt_per_K": {"best conducting": {"300 K": [644, 447, 257, 104], "600 K": [759, 561, 363, 172], "900 K": [810, 612, 414, 224]}, "second": {"300 K": [708, 510, 322, 174], "600 K": [837, 639, 442, 251], "900 K": [886, 687, 489, 286]}, "third": {"300 K": [669, 471, 281, 125], "600 K": [782, 583, 386, 194], "900 K": [827, 629, 431, 235]}}, "conductivity_over_relaxation_time_1e18_per_ohm_m_s": {"300 K": [0.0064, 0.063, 0.58, 3.6], "600 K": [0.0024, 0.024, 0.23, 2.0], "900 K": [0.0016, 0.016, 0.16, 1.4]}, "conductivity_over_relaxation_time_by_axis_1e18_per_ohm_m_s": {"best conducting": {"300 K": [0.013, 0.13, 1.2, 6.5], "600 K": [0.0041, 0.041, 0.4, 3.2], "900 K": [0.0024, 0.024, 0.24, 2.1]}, "second": {"300 K": [0.0033, 0.033, 0.31, 2.4], "600 K": [0.0019, 0.019, 0.19, 1.7], "900 K": [0.0016, 0.016, 0.16, 1.5]}, "third": {"300 K": [0.003, 0.03, 0.28, 1.8], "600 K": [0.0012, 0.012, 0.12, 0.98], "900 K": [0.00075, 0.0075, 0.074, 0.68]}}, "fermi_level_below_the_valence_band_top_eV": {"300 K": [-0.14, -0.08, -0.02, 0.05], "600 K": [-0.37, -0.25, -0.13, 0.0], "900 K": [-0.61, -0.43, -0.25, -0.07]}, "conductivity_mass_in_electron_masses": {"300 K": [4.4, 4.4, 4.8, 7.9], "600 K": [12, 12, 12, 14], "900 K": [18, 18, 18, 20]}, "seebeck_mass_in_electron_masses": {"300 K": [3.6, 3.6, 3.8, 4.7], "600 K": [4.7, 4.7, 4.7, 4.8], "900 K": [4.8, 4.8, 4.8, 4.8]}, "highest_power_factor_over_relaxation_time_1e10_W_per_m_K2_s": {"300 K": 5.8, "600 K": 7.8, "900 K": 8.8}, "doping_at_that_power_factor_per_cm3": {"300 K": 5e+20, "600 K": 1e+21, "900 K": 1e+21}, "seebeck_coefficient_at_that_power_factor_microvolt_per_K": {"300 K": 164, "600 K": 199, "900 K": 248}, "gap_of_these_bands_eV": 3.36}, "ground_state": {"method": "r²SCAN", "program": "dft", "energy_above_hull_meV_per_atom": 41, "magnetic_order": "none"}, "notes_on_the_results": {"notes": ["The bands have a gap of 3.36 eV, against a gap of 3.36 eV without spin–orbit coupling.", "Within 0.3 eV of their top, the valence bands have maxima at Γ (one valley), at a point near k = (0.53, 0, 0.26) (2 valleys, 0.08 eV lower), at the zone-boundary point k = (1, 0, 0) (one valley, 0.11 eV lower) and at a point near k = (0.2, 0.27, −0.31) (2 valleys, 0.12 eV lower). Here k is in the reciprocal axes of the conventional cell. Valleys with a barrier of under 15 meV between them count as one.", "The highest power factor is sought among the dopings of 10¹⁷ to 10²¹ per cm³ that give the coefficient the carriers' own sign, and leave the Fermi level within 0.5 eV of the gap. At 600 and 900 K it is still rising at one of those limits."]}, "run_times": {"this_property": ["r²SCAN+SOC single point with band energies, 3 runs (24 atoms, 36 k-points): from 25 s (bands at 32 k-points) to 38 s (bands at 56 k-points) on 16 vCPUs (AMD EPYC), summing to 98 s.", "BoltzTraP2, band interpolation and Boltzmann transport (24 atoms, 15 bands, 108 irreducible k-points): 5 s on 4 vCPUs (Intel Xeon).", "BoltzTraP2, band interpolation and search for valleys (24 atoms, 15 bands, 108 irreducible k-points): 2 s on 4 vCPUs (Intel Xeon).", "Together these used 27 vCPU-minutes."]}}